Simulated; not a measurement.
{"formula": "ZnS", "space_group": "P6_3mc", "property": "an insulator's quasiparticle gap, as photoemission measures it", "method": {"name": "G₀W₀, starting from the crystal as relaxed in r²SCAN", "program": "dft", "settings": {"start": "PBE"}, "as_run": ["G₀W₀ from PBE, by the DFT code, on the structure that r²SCAN relaxed in the DFT code, with the screening's full dependence on frequency and without spin–orbit coupling or phonons."], "by_quantity": ["band gap, least direct gap: G₀W₀ from PBE"], "in_general": "One step of many-body perturbation theory corrects a starting functional's band edges for screened exchange and correlation. Excitons, phonons and spin–orbit coupling, which usually lower absorption edges, are left out. Started from r²SCAN it averaged 0.1 eV above 24 simple solids' measured gaps, and started from HSE06 0.3, scattering by 0.2. From r²SCAN, shallow filled d levels left gaps too narrow, by 1.4 eV in CuCl and 0.5 in ZnO, probably partly because our basis is incomplete. The DFT code calculates the quasiparticle levels. Our own scripts extrapolate them in plane waves and k-points, interpolate the corrections onto the crystal's denser bands, and for heavy atoms may estimate spin–orbit coupling from its effect in r²SCAN.", "caveats": ["One step of GW depends on its start. From PBE it usually leaves gaps too narrow, most with shallow filled d levels, or where it more than doubles PBE's gap."]}, "notes": ["G₀W₀ from PBE, by the DFT code, on the structure that r²SCAN relaxed in the DFT code, with the screening's full dependence on frequency and without spin–orbit coupling or phonons."], "structure": {"cell": {"a": 3.806, "c": 6.245}, "sites": [["Zn", "2b", "1/3", "2/3", 0], ["S", "2b", "1/3", "2/3", 0.3743]], "relaxed_in": "r²SCAN", "starting_structure": "a measured one from the Crystallography Open Database"}, "values": {"band_gap_by_G₀W₀_from_PBE_in_eV": 3.51, "least_direct_gap_by_G₀W₀_from_PBE_in_eV": 3.51, "excess_of_the_least_direct_gap_over_the_band_gap_by_G₀W₀_from_PBE_in_eV": 0}, "notes_on_the_results": {"notes": ["Band gap by G₀W₀: 3.51 eV, direct, at Γ.", "In PBE, G₀W₀'s two edge states lie 2.21 eV apart. With bare exact exchange in place of PBE's exchange and correlation they would lie 9.9 eV apart, so screening takes back 6.4 eV. The quasiparticles' weights Z are 0.77 at the top and 0.80 at the bottom.", "Convergence: 144 k-points, with the screening and the empty bands cut off at 100 eV, give an unconverged 3.45 eV. Extrapolating the mesh, from 64 and 144 points, changes that by +0.02 eV. Extrapolating the basis, by runs with harder PAW files and cutoffs of up to 400 eV on a coarser mesh, and by a remainder that is fitted to higher cutoffs in small cells, changes it by +0.04 eV. The numerical error is about ±0.06 eV, mostly from the basis.", "Spin–orbit coupling changes r²SCAN's gap by under 0.02 eV."], "on_the_method": {"caveats": ["The numerical error is about ±0.06 eV, mostly from the basis."], "uncertainty_of_the_calculation": {"band gap": "0.06 eV"}}}, "run_times": {"this_calculation": ["G₀W₀@PBE quasiparticle energies with their ground state, 6 runs (4 atoms): from 4 s (2×2×2 k-mesh, 196 bands, 100 eV screening cutoff) to 5.4 min (2×2×2 k-mesh, 1,449 bands, 400 eV screening cutoff) on 4 vCPUs (AMD EPYC), summing to 10 min.", "r²SCAN single point with band energies (4 atoms, 144 k-points, bands at 23 k-points): 2 s on 4 vCPUs (Intel Xeon 6975P-C).", "r²SCAN+SOC single point with band energies (4 atoms, 144 k-points, with a search for the band edges over many further k-points): 9 s on 4 vCPUs (AMD EPYC 9R05).", "Together these used 41 vCPU-minutes."]}}